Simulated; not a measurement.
{"series": "The size of Pt on a site of Ni in metals", "what_changes": "the host", "about": "These values are gathered from the members' own records, and the series may have further members that aren't given here. A pair of members is compared in the methods that have both. The methods disagree on it if two put it in opposite orders, each by more than any stated margin, and it's otherwise too close to tell if one is within that margin. Signs are counted likewise. A percentage is null where the mean size is within the margin. Agreement between methods doesn't show that they're right.", "quantities": [{"quantity": "the relaxation volume, in Å³", "methods_and_checks": ["Plane-wave PAW DFT, from supercells' stresses, with each method on its own lattice. On about 4×4×4 k-points the main method (PBEsol, or RPBE in Fe, Co and Ni) missed 63 measured volumes of solutes and vacancies in elemental metals by just over 25% of their mean size on average, with every clear sign right, which narrowly fails a mark that was set beforehand. It was worst in iron and for both vacancies that were checked, whose contractions came out about twice the measured ones. No compound was checked. The series' departures from straight lines depend on the k-mesh, and are unsure."], "members": [{"member": "B2 NiAl", "PBEsol": 5.7, "r²SCAN": 5.9, "RPBE": 5.7}, {"member": "fluorite-type NiSi2", "PBEsol": 9.0, "r²SCAN": 9.6, "RPBE": 9.3}, {"member": "orthorhombic NiSi", "PBEsol": 7.0, "r²SCAN": 7.1, "RPBE": 7.0}], "agreement": {"margin": 0.7, "all methods": {"on_each_member's_sign": {"agree": 3, "disagree": 0}, "on_each_pair's_order": {"agree": 3, "disagree": 0}}, "r²SCAN against PBEsol": {"on_each_member's_sign": {"agree": 3, "disagree": 0}, "on_each_pair's_order": {"agree": 3, "disagree": 0}, "mean_difference": 0.3, "mean_absolute_difference_as_percent_of_the_mean_size": 4.1, "mean_absolute_difference_in_changes_between_members_as_percent_of_their_mean_size": 15.2}, "RPBE against PBEsol": {"on_each_member's_sign": {"agree": 3, "disagree": 0}, "on_each_pair's_order": {"agree": 3, "disagree": 0}, "mean_difference": 0.1, "mean_absolute_difference_as_percent_of_the_mean_size": 1.4, "mean_absolute_difference_in_changes_between_members_as_percent_of_their_mean_size": 9.1}}}]}